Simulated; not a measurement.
{"formula": "Sc2NiGe2", "space_group": "P4/mbm", "property": "orbital make-up of the electronic states", "method": {"name": "r²SCAN, with Löwdin's projections of the states", "program": "our DFT code", "known_error": "In our tests on 61 crystals, our DFT code and VASP agreed within 0.05 eV on a centre and 1 point on a share nine times in ten, but another choice of orbitals often changes a share by 10 to 60% of itself, and typically moves a centre by 0.1 eV, or by 0.3 for an early metal's d and 0.7 for a metal's p."}, "notes": ["Our DFT code projects the states on free atoms' orbitals, made orthogonal by Löwdin's method, and our own script averages over energy, so counts and shares are approximate.", "A shell's centre is the mean energy of the middle 80% of its filled states, over all its element's atoms, and its marks are the means around their 10% and 90% points. Its count includes its share of the bonds, so a formally empty shell has one too.", "Energies are from the Fermi level, and states are counted down to −12 eV, or −17 for Sc 3d, Ge 4s and Ge 4p. A shell may have gaps between its marks, so its centre is a mean and needn't be a level. Weight in a distant band can pull a mark far out, and the centre too.", "Densities of states are of both spins, and are converged to about 5%, except beside narrow peaks and in dips. Those at the Fermi level are averaged over about 0.1 eV, so beside a steep edge they take in its tail.", "The rest of the states lies in shells that aren't named, such as most elements' outer s, or in no orbital, as between the atoms. Most metals' empty p shells aren't projected on, so their neighbours' counts and shares take in part of that weight.", "The d shell of Sc is wide enough to take in part of the neighbours' states, so its weight in the filled states and at the Fermi level can be too high."], "caution": "The crystal's structure or ground state is in some doubt; see the notes after the results.", "structure": {"cell": {"a": 6.326, "c": 4.205}, "sites": [["Sc", "4g", 0.1699, 0.6699, 0], ["Ni", "2b", 0, 0, 0.5], ["Ge", "4h", 0.3572, 0.8572, 0.5]], "relaxed_in": "r²SCAN", "starting_structure": "a calculated one from the Alexandria database"}, "values": {"filled_shells": {"Sc 3d": {"electrons_per_atom": 2.0, "centre_eV": -1.93, "lower_mark_eV": -6.3, "upper_mark_eV": -0.3}, "Ni 3d": {"electrons_per_atom": 8.8, "centre_eV": -2.03, "lower_mark_eV": -3.2, "upper_mark_eV": -1.1}, "Ge 4s": {"electrons_per_atom": 1.4, "centre_eV": -9.19, "lower_mark_eV": -11.1, "upper_mark_eV": -5.5}, "Ge 4p": {"electrons_per_atom": 3.2, "centre_eV": -3.29, "lower_mark_eV": -6.4, "upper_mark_eV": -1.4}}, "states_at_the_fermi_level_per_eV_per_atom": 0.45, "mean_states_per_eV_per_atom_in_ranges_from_the_fermi_level": {"−1.5 to 0 eV": 0.61, "−0.3 to 0 eV": 0.5, "0 to 0.3 eV": 0.52, "0 to 1.5 eV": 0.47}, "shares_at_the_fermi_level_percent": {"Sc 3d": 54, "Ni 3d": 22, "Ge 4p": 13, "Ge 4s": 2, "the rest": 9}, "states_at_the_fermi_level_per_eV_per_atom_of_its_element": {"Sc 3d": 0.61, "Ni 3d": 0.5, "Ge 4s": 0.025, "Ge 4p": 0.14}}, "ground_state": {"method": "r²SCAN", "program": "our DFT code", "energy_above_hull_meV_per_atom": 93, "magnetic_order": "none"}, "notes_on_the_results": {"notes": ["Within 1.5 eV of the Fermi level the density of states, per eV and atom and averaged over about 0.1 eV, is highest (1.28) at the lower end of that range. Within 1.5 eV of the Fermi level it is lowest (0.25) at +0.70 eV.", "The remaining notes are on the crystal's structure and ground state.", "Another structure of this formula, one from OQMD in space group C2/m, lies 80 meV per atom below the crystal."]}, "run_times": {"this_property": ["Our DFT code, r²SCAN single point with density of states (10 atoms, 324 k-points, 1,936-point k-mesh for the density of states): 32 s on 16 vCPUs (Intel Xeon)."]}}